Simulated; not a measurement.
{"formula": "Hf2ZrAl", "space_group": "P4/mmm", "property": "surface energy and work function", "of": {"face": "(0 0 1)", "terminations": ["ZrAl, with 2 Hf at 2.17 Å beneath it as cut", "2 Hf, with ZrAl at 2.17 Å beneath it as cut"]}, "method": {"name": "r²SCAN on a slab", "program": "dft", "known_error": "In our r²SCAN tests, work functions were 0.2 eV too low on average and up to 0.7 (37 faces of 16 crystals), and five elements' mean surface energies within 21% of measurement; compounds' are untested."}, "notes": ["The surface stress is rough: in our test on one face of a metal, it went from 0.8 to 1.9 N/m with the mesh and the thickness.", "The cut breaks 21.2 Hf–Al (3.07 Å) and 21.2 Hf–Zr (3.07 Å) bonds per nm², for the two new faces together.", "The slab's two sides differ, so its energy and stress are their means, and any pair of numbers is in the order of the terminations.", "The slab is bare and stoichiometric. A learned potential (PET-OMat) chose its cut and starting positions, from which r²SCAN relaxed it, with its middle held. A reconstruction may have been missed, and no other thickness was tried.", "The values leave out spin–orbit coupling."], "structure": {"cell": {"a": 4.339, "c": 4.342}, "sites": [["Hf", "2e", 0, 0.5, 0.5], ["Zr", "1a", 0, 0, 0], ["Al", "1c", 0.5, 0.5, 0]], "relaxed_in": "r²SCAN", "starting_structure": "a calculated one from the Alexandria database", "slab": {"atoms": 16, "thickness_A": 17.4, "surface_cell": {"a": 4.34, "b": 4.34, "gamma": 90.0}}}, "values": {"mean_surface_energy_J_per_m2": 1.9, "work_function_eV": [3.42, 4.15], "mean_tensile_surface_stress_averaged_over_directions_N_per_m": 1.9, "outer_atoms_move_out_from_slab_middle_A": [{"Zr": 0.0, "Al": -0.16}, {"Hf": -0.07}]}, "ground_state": {"method": "r²SCAN", "program": "dft", "energy_above_hull_meV_per_atom": 31, "magnetic_order": "none"}, "run_times": {"this_property": ["The learned potential PET-OMat, first guess at the structure, which DFT may not use (4 atoms): 11 s on 4 vCPUs (AMD EPYC).", "The learned potential PET-OMat, screening and relaxations of candidate slabs, 4 runs (at most 112 atoms): from 20 s (1 face) to 94 s (13 faces) on 16 vCPUs, summing to 3.1 min.", "r²SCAN relaxation in a fixed cell, 4 runs (cell with vacuum): from 37 s to 1.9 min (both of those: 16 atoms, 81 k-points, 4 steps) on 16 vCPUs (Intel Xeon), summing to 5.1 min.", "r²SCAN single point, 5 runs: from 27 s (16 atoms, 169 k-points, cell with vacuum) to 66 s (20 atoms, 117 k-points, cell with vacuum) on 16 vCPUs, summing to 4.0 min.", "r²SCAN single point, 3 runs (4 atoms): from 20 s (2,535 k-points) to 51 s (2,574 k-points) on 4 vCPUs (Intel Xeon), summing to 1.7 min.", "Together these used 3.4 vCPU-hours.", "These runs were for 4 cuts of its faces together."]}}